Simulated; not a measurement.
{"formula": "MoFe6Al5", "space_group": "Cmmm", "property": "plasma frequency and Fermi velocity", "method": {"name": "r²SCAN", "program": "The DFT code and BoltzTraP2 26.3.1", "known_error": "In our tests on 28 metals, its plasma frequencies missed the measured ones by 13% in the median and were mostly too high, most of all in the magnets Fe and FeSn, at 1.7 and 2.6 times the measured."}, "notes": ["BoltzTraP2 interpolated the bands from 546 irreducible k-points. The sums over the Fermi surface are at 300 K, without spin–orbit coupling, averaged over magnetic domains. The plasma frequency is Drude's, unscreened. All electrons are taken to have one mean free path λ, which isn't calculated. Correlations that make electrons heavier are left out.", "These are the figures of the magnetic order that is given, and can change much with that order.", "The remaining notes are on the crystal's structure and ground state.", "r²SCAN puts the magnetic metals Cr, Fe and Co too low in energy beside many of their compounds, so one that has been made can seem unstable, most of all where that element is among its competing phases.", "r²SCAN can give a metal moments that are too large, or that the real one lacks, and can choose the wrong order."], "caution": "The crystal's structure or ground state is in some doubt; see the notes after the results.", "structure": {"cell": {"a": 4.111, "b": 12.39, "c": 5.857}, "sites": [["Mo", "2a", 0, 0, 0], ["Fe", "4l", 0, 0.5, 0.2491], ["Fe", "8n", 0, 0.1684, 0.2489], ["Al", "2d", 0, 0, 0.5], ["Al", "4i", 0, 0.335, 0], ["Al", "4j", 0, 0.3358, 0.5]], "relaxed_in": "r²SCAN", "starting_structure": "a guess, made by putting other elements into a known structure and scaling its cell"}, "values": {"plasma_frequency_eV": 2.25, "rms_fermi_velocity_1e5_m_per_s": 2.14, "resistivity_times_mean_free_path_1e-16_ohm_m2": 22.5, "lowest_plasma_frequency_eV": 1.6, "highest_plasma_frequency_eV": 2.53, "resistivity_times_mean_free_path_along_best_axis_1e-16_ohm_m2": 17.8, "resistivity_times_mean_free_path_along_worst_axis_1e-16_ohm_m2": 41.2}, "ground_state": {"method": "r²SCAN", "program": "dft", "energy_above_hull_meV_per_atom": 119, "magnetic_order": "antiferromagnetic"}, "notes_on_the_results": {"notes": ["The plasma frequency is 2.53 eV along a, 2.48 along b and 1.60 along c, with a root mean square of 2.25. On their own k-mesh, these sums have 0.52 states per eV and atom at the Fermi level.", "The resistivity times λ is 17.8 × 10⁻¹⁶ Ω m² along a, 18.9 along b and 41.2 along c, with a harmonic mean of 22.5.", "The remaining notes are on the crystal's structure and ground state.", "Another structure of this formula, one from Alexandria in space group C2/m, lies 11 meV per atom below the crystal.", "In its magnetic order, a distortion shifts atoms by up to 0.03 Å, which is averaged out in the structure that is given."]}, "run_times": {"this_property": ["r²SCAN single point with band energies, 6 runs (24 atoms, 288 k-points, spin-polarised): from 80 s (bands at 320 k-points) to 3.6 min (bands at 230 k-points) on 16 vCPUs, summing to 14 min.", "BoltzTraP2, band interpolation and Boltzmann transport, 3 runs (24 atoms, 22 bands): from 8 s (77 irreducible k-points) to 10 s (546 irreducible k-points) on 4 vCPUs (AMD EPYC), summing to 27 s.", "Together these used 3.8 vCPU-hours."]}}